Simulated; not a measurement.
{"series": "A molecule breaks one of a surface atom's bonds (the etchant: HF; the surface: β-Si₃N₄(0001) with 6.0 NH₂ and 6.0 NH per nm²; the site: 1; the bond: to NH₂; the atom's end groups: (NH₂); the atom's bonds to the solid: 3; the reacting element: Ge)", "what_changes": "the proton's relay", "about": "These values are gathered from the members' own records, and the series may have further members that aren't given here. A pair of members is compared in the methods that have both. The methods disagree on it if two put it in opposite orders, each by more than any stated margin, and it's otherwise too close to tell if one is within that margin. Signs are counted likewise. A percentage is null where the mean size is within the margin. Agreement between methods doesn't show that they're right.", "quantities": [{"quantity": "the adsorption energy, in eV", "methods_and_checks": ["Plane-wave PAW DFT on slabs in VASP 6.6.1, with no zero-point terms. A learned potential proposed the structures, r²SCAN+rVV10 converged them, and any other method is a single point on those. Where 17 saddles from the same search were set against experiments, mostly for small molecules on silicon and metals, r²SCAN+rVV10's energy from the gas was off by 0.38 eV on average (70% of their mean size), and too low in 16. Against seven measured activation energies of eliminations from silanes, halodisilanes and germanes in the gas, r²SCAN+rVV10 with zero-point terms was off by 0.18 eV on average (8%), and missed our mark on the changes between like reactions (0.28 eV off, or about 100% of their mean size). On those molecules ωB97M-V (7%) and CCSD(T) (5%) met our marks. The highest step of one atom's removal didn't predict the measured activation energies of eight whole etches of Si and SiO₂, and missed our mark. Three of those, all by halogens or their atoms, had a stage for which no path to a stable product was found, and the other five were off by 0.8 eV on average (about 80%). These checks, and any counts of repeated searches, are from calculations in our DFT code, another code. The quickest 26 of 28 steps that were searched afresh in both codes had the same sort of outcome, though in one a search found only a part of the path. Their r²SCAN+rVV10 barriers and other energies differed by a mean 0.018 eV (under 2%), and by at most 0.05 eV but for two reaction energies (0.13 and 0.28 eV), whose searches probably found different products. The other 2 weren't compared. RPBE has no dispersion term, so can put a state that dispersion binds, as it does a large adsorbed molecule, far too high. The methods' agreement is therefore also counted without it. A value “on a cluster” is a hybrid's on the slab, corrected to the named method on a cluster that is cut from it, and so isn't independent of that hybrid's."], "members": [{"member": "H₂O", "note": "Its own record lists a doubt.", "r²SCAN+rVV10": -1.57, "CCSD(T) on a cluster": -1.38, "HSE06-D3(BJ)": -1.42, "rev-vdW-DF2": -1.43, "RPBE": -0.72, "ωB97M-V on a cluster": -1.41}, {"member": "none", "note": "Its own record lists a doubt. Its path starts with one bond already parted, for which no saddle was located.", "r²SCAN+rVV10": -0.81, "CCSD(T) on a cluster": -0.63, "HSE06-D3(BJ)": -0.74, "rev-vdW-DF2": -0.75, "RPBE": -0.52, "ωB97M-V on a cluster": -0.67}], "agreement": {"margin": 0.03, "all methods but CCSD(T) on a cluster and RPBE and ωB97M-V on a cluster": {"on_each_member's_sign": {"agree": 2, "disagree": 0}, "on_each_pair's_order": {"agree": 1, "disagree": 0}}, "all methods": {"on_each_member's_sign": {"agree": 2, "disagree": 0}, "on_each_pair's_order": {"agree": 1, "disagree": 0}}, "HSE06-D3(BJ) against r²SCAN+rVV10": {"on_each_member's_sign": {"agree": 2, "disagree": 0}, "on_each_pair's_order": {"agree": 1, "disagree": 0}, "mean_difference": 0.11, "mean_absolute_difference_as_percent_of_the_mean_size": 9.2, "mean_absolute_difference_in_changes_between_members_as_percent_of_their_mean_size": 10.5}, "rev-vdW-DF2 against r²SCAN+rVV10": {"on_each_member's_sign": {"agree": 2, "disagree": 0}, "on_each_pair's_order": {"agree": 1, "disagree": 0}, "mean_difference": 0.1, "mean_absolute_difference_as_percent_of_the_mean_size": 8.4, "mean_absolute_difference_in_changes_between_members_as_percent_of_their_mean_size": 10.5}, "CCSD(T) on a cluster against r²SCAN+rVV10": {"on_each_member's_sign": {"agree": 2, "disagree": 0}, "on_each_pair's_order": {"agree": 1, "disagree": 0}, "mean_difference": 0.185, "mean_absolute_difference_as_percent_of_the_mean_size": 15.5, "mean_absolute_difference_in_changes_between_members_as_percent_of_their_mean_size": 1.3}, "RPBE against r²SCAN+rVV10": {"on_each_member's_sign": {"agree": 2, "disagree": 0}, "on_each_pair's_order": {"agree": 1, "disagree": 0}, "mean_difference": 0.57, "mean_absolute_difference_as_percent_of_the_mean_size": 47.9, "mean_absolute_difference_in_changes_between_members_as_percent_of_their_mean_size": 73.7}, "ωB97M-V on a cluster against r²SCAN+rVV10": {"on_each_member's_sign": {"agree": 2, "disagree": 0}, "on_each_pair's_order": {"agree": 1, "disagree": 0}, "mean_difference": 0.15, "mean_absolute_difference_as_percent_of_the_mean_size": 12.6, "mean_absolute_difference_in_changes_between_members_as_percent_of_their_mean_size": 2.6}}}, {"quantity": "the reaction energy, in eV", "methods_and_checks": ["Plane-wave PAW DFT on slabs in VASP 6.6.1, with no zero-point terms. A learned potential proposed the structures, r²SCAN+rVV10 converged them, and any other method is a single point on those. Where 17 saddles from the same search were set against experiments, mostly for small molecules on silicon and metals, r²SCAN+rVV10's energy from the gas was off by 0.38 eV on average (70% of their mean size), and too low in 16. Against seven measured activation energies of eliminations from silanes, halodisilanes and germanes in the gas, r²SCAN+rVV10 with zero-point terms was off by 0.18 eV on average (8%), and missed our mark on the changes between like reactions (0.28 eV off, or about 100% of their mean size). On those molecules ωB97M-V (7%) and CCSD(T) (5%) met our marks. The highest step of one atom's removal didn't predict the measured activation energies of eight whole etches of Si and SiO₂, and missed our mark. Three of those, all by halogens or their atoms, had a stage for which no path to a stable product was found, and the other five were off by 0.8 eV on average (about 80%). These checks, and any counts of repeated searches, are from calculations in our DFT code, another code. The quickest 26 of 28 steps that were searched afresh in both codes had the same sort of outcome, though in one a search found only a part of the path. Their r²SCAN+rVV10 barriers and other energies differed by a mean 0.018 eV (under 2%), and by at most 0.05 eV but for two reaction energies (0.13 and 0.28 eV), whose searches probably found different products. The other 2 weren't compared. RPBE has no dispersion term, so can put a state that dispersion binds, as it does a large adsorbed molecule, far too high. The methods' agreement is therefore also counted without it. A value “on a cluster” is a hybrid's on the slab, corrected to the named method on a cluster that is cut from it, and so isn't independent of that hybrid's. A relay comes back unchanged, so it can't change this energy. Any differences here only show which forms of the surface and the product each case's search found."], "members": [{"member": "H₂O", "note": "Its own record lists a doubt.", "r²SCAN+rVV10": -0.65, "CCSD(T) on a cluster": -0.52, "HSE06-D3(BJ)": -0.53, "rev-vdW-DF2": -0.59, "RPBE": -0.81, "ωB97M-V on a cluster": -0.57}, {"member": "none", "note": "Its own record lists a doubt.", "r²SCAN+rVV10": -0.65, "CCSD(T) on a cluster": -0.52, "HSE06-D3(BJ)": -0.53, "rev-vdW-DF2": -0.59, "RPBE": -0.8, "ωB97M-V on a cluster": -0.57}], "agreement": {"margin": 0.03, "all methods but CCSD(T) on a cluster and RPBE and ωB97M-V on a cluster": {"on_each_member's_sign": {"agree": 2, "disagree": 0}, "on_each_pair's_order": {"agree": 0, "disagree": 0, "too_close_to_tell": 1}}, "all methods": {"on_each_member's_sign": {"agree": 2, "disagree": 0}, "on_each_pair's_order": {"agree": 0, "disagree": 0, "too_close_to_tell": 1}}, "HSE06-D3(BJ) against r²SCAN+rVV10": {"on_each_member's_sign": {"agree": 2, "disagree": 0}, "on_each_pair's_order": {"agree": 0, "disagree": 0, "too_close_to_tell": 1}, "mean_difference": 0.12, "mean_absolute_difference_as_percent_of_the_mean_size": 18.5, "mean_absolute_difference_in_changes_between_members_as_percent_of_their_mean_size": null}, "rev-vdW-DF2 against r²SCAN+rVV10": {"on_each_member's_sign": {"agree": 2, "disagree": 0}, "on_each_pair's_order": {"agree": 0, "disagree": 0, "too_close_to_tell": 1}, "mean_difference": 0.06, "mean_absolute_difference_as_percent_of_the_mean_size": 9.2, "mean_absolute_difference_in_changes_between_members_as_percent_of_their_mean_size": null}, "CCSD(T) on a cluster against r²SCAN+rVV10": {"on_each_member's_sign": {"agree": 2, "disagree": 0}, "on_each_pair's_order": {"agree": 0, "disagree": 0, "too_close_to_tell": 1}, "mean_difference": 0.13, "mean_absolute_difference_as_percent_of_the_mean_size": 20.0, "mean_absolute_difference_in_changes_between_members_as_percent_of_their_mean_size": null}, "RPBE against r²SCAN+rVV10": {"on_each_member's_sign": {"agree": 2, "disagree": 0}, "on_each_pair's_order": {"agree": 0, "disagree": 0, "too_close_to_tell": 1}, "mean_difference": -0.155, "mean_absolute_difference_as_percent_of_the_mean_size": 23.8, "mean_absolute_difference_in_changes_between_members_as_percent_of_their_mean_size": null}, "ωB97M-V on a cluster against r²SCAN+rVV10": {"on_each_member's_sign": {"agree": 2, "disagree": 0}, "on_each_pair's_order": {"agree": 0, "disagree": 0, "too_close_to_tell": 1}, "mean_difference": 0.08, "mean_absolute_difference_as_percent_of_the_mean_size": 12.3, "mean_absolute_difference_in_changes_between_members_as_percent_of_their_mean_size": null}}}]}